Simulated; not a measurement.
{"formula": "Ni5CuZn3", "space_group": "P-62m", "property": "Bader charges", "method": {"name": "r²SCAN, with Bader's analysis of the density", "program": "our DFT code", "known_error": "In our tests on over 100 crystals, our DFT code's and VASP's mean charges of an element differed by 0.01 e in the median, and by about 0.3 e at most, in perchlorates, where our DFT code's match a calculation with all the electrons."}, "notes": ["Sites are numbered by element in the order of the structure's list, and are given only where an element's atoms differ by 0.05 e or more.", "A Bader charge is not an oxidation state: in a salt it's usually smaller, and in an alloy it also counts how the atoms share the space.", "Our own script averages the atoms' charges, and gives any maximum of the density on a bond between two like atoms of a non-metal or metalloid to those atoms.", "Electrons between the atoms, as in an electride, count as an atom's unless the density has a maximum there."], "caution": "The crystal's structure or ground state is in some doubt; see the notes after the results.", "values": {"mean_charges_e": {"Ni": -0.14, "Cu": -0.09, "Zn": 0.27}, "charges_of_unlike_sites_e": {"Ni1": -0.18, "Ni2": -0.12}, "mean_basin_volumes_Å3": {"Ni": 11.6, "Cu": 11.3, "Zn": 11.1}}, "structure": {"cell": {"a": 6.853, "c": 2.526}, "sites": [["Ni", "2c", "1/3", "2/3", 0], ["Ni", "3f", 0.3074, 0, 0], ["Cu", "1b", 0, 0, 0.5], ["Zn", "3g", 0.6363, 0, 0.5]], "relaxed_in": "r²SCAN", "starting_structure": "a calculated one from the Alexandria database"}, "ground_state": {"method": "r²SCAN", "program": "our DFT code", "energy_above_hull_meV_per_atom": 91, "magnetic_order": "ferromagnetic", "kind_of_order_is_decided_in_this_method": false}, "notes_on_the_results": {"notes": ["The remaining notes are on the crystal's structure and ground state.", "The magnetic order is undecided, since the lowest states are too close to rank with confidence. DFT often gives a metal weak moments that the real one lacks, so this one's may not be real."]}, "run_times": {"this_property": ["Our DFT code, r²SCAN single point with Bader charges (9 atoms, 1,280 k-points, spin-polarised): 4.8 min on 4 vCPUs (Intel Xeon)."]}}